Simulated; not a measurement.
{"formula": "ZrGeTeSe3", "space_group": "Cmc2_1", "property": "Seebeck coefficient against doping and temperature", "of": {"carriers": "electrons"}, "method": {"name": "Boltzmann equation at a constant relaxation time, on r²SCAN's bands with spin–orbit coupling and without rVV10", "program": "The DFT code and BoltzTraP2 26.3.1", "known_error": "In our tests on 18 doped crystals with gaps under 1 eV in r²SCAN, it missed 76 measured coefficients by 24 μV/K in the median, and nine in ten by under 100. Our checks add no k-points between the lines that a note describes, so a value can occasionally be off by several times what they show, above all where many bands cross near an edge, as in a supercell."}, "notes": ["The undoped values hang on the gap, and the coefficient above all on the assumption that electrons and holes have the same relaxation time. At 300 K they hold only for a perfect crystal, since a real one's defects can outnumber so few carriers.", "Each mass is that of one parabolic band with as many electrons and the same conductivity or Seebeck coefficient. Those are of the electrons alone, and count the undoped crystal's own among them.", "The values without an axis are for grains of all orientations side by side.", "While one sign of carrier conducts, the coefficient depends on how the relaxation time changes with energy, and not on its length. The second set of values has scattering in proportion to the density of states, which in doped crystals missed measurements by more, nearly always falling short, and sometimes had the wrong sign.", "The highest power factor is sought among the dopings of 10¹⁷ to 10²¹ per cm³ that give the coefficient the carriers' own sign, and leave the Fermi level within 0.5 eV of the gap.", "Doping only moves the Fermi level in the static crystal's bands, which is crude at 10²¹ per cm³. Phonon drag and polarons are left out, and whether the crystal can be so doped or so heated isn't calculated.", "The remaining notes are on the crystal's structure and ground state.", "Without spin–orbit coupling, a narrow gap in r²SCAN+rVV10 of a compound of Sb, Te, Hg or Tl can be too wide as well as too narrow."], "caution": "Some of these results are doubtful; see the notes after them.", "values": {"net_doping_per_cm3": [1e+18, 1e+19, 1e+20, 1e+21], "seebeck_coefficient_microvolt_per_K": {"300 K": [-491, -296, -133, -31], "600 K": [-510, -399, -214, -64], "900 K": [-60, -355, -261, -93]}, "seebeck_coefficient_with_scattering_by_density_of_states_microvolt_per_K": {"300 K": [-430, -234, -65, -12], "600 K": [-347, -323, -142, -29], "900 K": [153, -190, -192, -48]}, "seebeck_coefficient_by_axis_microvolt_per_K": {"a": {"300 K": [-495, -301, -142, -41], "600 K": [-572, -416, -230, -78], "900 K": [-247, -420, -280, -106]}, "b": {"300 K": [-486, -291, -123, -13], "600 K": [-452, -381, -193, -36], "900 K": [78, -280, -234, -64]}, "c": {"300 K": [-488, -293, -125, -14], "600 K": [-449, -383, -195, -38], "900 K": [68, -285, -237, -70]}}, "conductivity_over_relaxation_time_1e18_per_ohm_m_s": {"300 K": [0.05, 0.49, 4.6, 29], "600 K": [0.047, 0.41, 3.9, 27], "900 K": [0.24, 0.41, 3.3, 24]}, "conductivity_over_relaxation_time_by_axis_1e18_per_ohm_m_s": {"a": {"300 K": [0.07, 0.7, 6.6, 55], "600 K": [0.069, 0.64, 6.2, 52], "900 K": [0.3, 0.66, 5.7, 48]}, "b": {"300 K": [0.029, 0.29, 2.6, 11], "600 K": [0.026, 0.22, 2.0, 10], "900 K": [0.15, 0.21, 1.6, 9.1]}, "c": {"300 K": [0.05, 0.5, 4.5, 20], "600 K": [0.046, 0.39, 3.5, 18], "900 K": [0.27, 0.37, 2.8, 16]}}, "undoped_seebeck_coefficient_microvolt_per_K": {"300 K": 13, "600 K": 5, "900 K": 8}, "undoped_seebeck_coefficient_with_scattering_by_density_of_states_microvolt_per_K": {"300 K": 406, "600 K": 259, "900 K": 195}, "undoped_seebeck_coefficient_by_axis_microvolt_per_K": {"a": {"300 K": -527, "600 K": -280, "900 K": -185}, "b": {"300 K": 217, "600 K": 153, "900 K": 138}, "c": {"300 K": 282, "600 K": 161, "900 K": 128}}, "undoped_conductivity_over_relaxation_time_1e18_per_ohm_m_s": {"300 K": 3.9e-05, "600 K": 0.023, "900 K": 0.24}, "undoped_conductivity_over_relaxation_time_by_axis_1e18_per_ohm_m_s": {"a": {"300 K": 3.6e-05, "600 K": 0.024, "900 K": 0.28}, "b": {"300 K": 2.8e-05, "600 K": 0.016, "900 K": 0.16}, "c": {"300 K": 5.2e-05, "600 K": 0.028, "900 K": 0.28}}, "undoped_carriers_of_each_sign_per_cm3": {"300 K": 370000000000000.0, "600 K": 2.5e+17, "900 K": 3.1e+18}, "fermi_level_above_the_conduction_band_bottom_eV": {"300 K": [-0.08, -0.02, 0.07, 0.26], "600 K": [-0.23, -0.11, 0.03, 0.24], "900 K": [-0.3, -0.22, -0.03, 0.22]}, "conductivity_mass_in_electron_masses": {"300 K": [0.57, 0.57, 0.62, 0.98], "600 K": [0.68, 0.68, 0.72, 1.0], "900 K": [0.81, 0.81, 0.85, 1.1]}, "seebeck_mass_in_electron_masses": {"300 K": [0.98, 0.99, 1.1, 1.0], "600 K": [1.1, 1.1, 1.2, 1.1], "900 K": [1.2, 1.2, 1.2, 1.1]}, "highest_power_factor_over_relaxation_time_1e10_W_per_m_K2_s": {"300 K": 8.3, "600 K": 20, "900 K": 29}, "doping_at_that_power_factor_per_cm3": {"300 K": 2e+20, "600 K": 2e+20, "900 K": 3e+20}, "seebeck_coefficient_at_that_power_factor_microvolt_per_K": {"300 K": -108, "600 K": -153, "900 K": -169}, "gap_of_these_bands_eV": 0.55}, "structure": {"cell": {"a": 3.809, "b": 15.525, "c": 10.478}, "sites": [["Zr", "4a", 0, 0.1543, 0], ["Ge", "4a", 0, 0.2779, 0.2011], ["Te", "4a", 0, 0.4029, 0.6996], ["Se", "4a", 0, 0.1207, 0.7329], ["Se", "4a", 0, 0.2275, 0.4256], ["Se", "4a", 0, 0.4737, 0.4807]], "relaxed_in": "r²SCAN+rVV10", "starting_structure": "a calculated one from the Open Quantum Materials Database"}, "ground_state": {"method": "r²SCAN+rVV10", "program": "dft", "energy_above_hull_meV_per_atom": 15, "magnetic_order": "none"}, "notes_on_the_results": {"notes": ["The undoped crystal's own electrons and holes change the coefficient by 10 μV/K or more up to 10¹⁸ per cm³ at 600 K and up to 10¹⁹ at 900 K, and the second set's often at heavier doping and lower temperature too. Those values hang on the gap, and on giving electrons and holes the same relaxation time. r²SCAN usually makes a gap too narrow. HSE06 gives these bands a gap of 0.86 eV.", "The bands have a gap of 0.55 eV, against a gap of 0.58 eV without spin–orbit coupling.", "Within 0.3 eV of their bottom, the conduction bands have minima at the zone-boundary point k = (0, 0, 0.5) (one valley, shared by 2 bands) and at the zone-boundary point k = (0, 1, 0) (one valley, 0.08 eV higher). Here k is in the reciprocal axes of the conventional cell. Valleys with a barrier of under 15 meV between them count as one. Where two bands cross, the interpolation can make the crossing look like a valley.", "The sums count the calculated bands' states within 1.2 eV of the band edges, with BoltzTraP2's limit on the Fermi function's argument (fd._FD_XMAX) set to 60. For the second set, our script finds the mean squared velocity at each energy in bins of 0.005 meV, on up to eight randomly shifted k-meshes.", "BoltzTraP2 interpolated the bands from 355 k-points that symmetry leaves distinct, and misses further points near the edges by about 1 meV. The crystal's lattice planes lie up to 10.5 Å apart, so each k-point near a band edge was put on a line of 12 across the zone, at right angles to those planes. As a check, the sums were repeated with lines of half as many, and with a Fourier series that is smoother from one line to the next, each time with other random shifts. That changes the given tables of Seebeck coefficients and conductivities by 4% or less, with a coefficient's size taken as at least 86 μV/K and at most 500."]}, "run_times": {"this_property": ["r²SCAN single point, 2 runs (12 atoms): 15 s (48 k-points) and 26 s (120 k-points) on 4 vCPUs (AMD EPYC).", "r²SCAN single point with band energies (12 atoms, 80 k-points, bands at 100 k-points): 24 s on 16 vCPUs (AMD EPYC).", "r²SCAN single point with band energies, 2 runs (12 atoms, 80 k-points): 22 s (bands at 8 k-points) and 22 s (bands at 7 k-points) on 4 vCPUs (AMD EPYC).", "r²SCAN+SOC single point with band energies, 3 runs (12 atoms, 81 k-points): from 52 s (bands at 28 k-points) to 2.0 min (bands at 79 k-points) on 16 vCPUs (Intel Xeon), summing to 4.4 min.", "r²SCAN+SOC single point with band energies (12 atoms, 81 k-points, bands at 204 k-points): 5.6 min on 16 vCPUs (Intel Xeon).", "BoltzTraP2, band interpolation and Boltzmann transport, 3 runs (12 atoms, 18 bands): from 11 s to 15 s (both of those: 355 irreducible k-points) on 4 vCPUs (AMD EPYC), summing to 37 s.", "BoltzTraP2, band interpolation and search for valleys (12 atoms, 18 bands, 157 irreducible k-points): 2 s on 4 vCPUs (Intel Xeon).", "Together these used 2.9 vCPU-hours."]}}